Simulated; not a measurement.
{"formula": "Ag2CrSe2F", "space_group": "Pmmn", "property": "electronic permittivity and Born charges", "method": {"name": "HSE06 perturbation theory, with the ions held, on the structure from r²SCAN, in its magnetic order", "program": "dft", "known_error": "In our tests of HSE06 on 15 magnetic insulators, beside four in which it gave no value or didn't finish, the electronic permittivity was typically 6% from the measured one, and no crystal's mean error was much over 10%, except in two compounds of Eu, whose values were 20 and 51% too high."}, "notes": ["HSE06, or a U, can also open a gap in a crystal that is really a metal, and an insulator's response then doesn't apply to it.", "The structure's stability wasn't tested in HSE06.", "The remaining notes are on the crystal's structure and ground state.", "r²SCAN can give a metal moments that are too large, or that the real one lacks, and can choose the wrong order."], "caution": "Some of these results are doubtful; see the notes after them.", "structure": {"origin_choice": 2, "cell": {"a": 3.697, "b": 4.971, "c": 11.994}, "sites": [["Ag", "2a", 0.25, 0.25, 0.0869], ["Ag", "2a", 0.25, 0.25, 0.8107], ["Cr", "2a", 0.25, 0.25, 0.4089], ["Se", "2b", 0.25, 0.75, 0.4458], ["Se", "2b", 0.25, 0.75, 0.7394], ["F", "2b", 0.25, 0.75, 0.0431]], "relaxed_in": "r²SCAN", "starting_structure": "a calculated one, made by putting other elements into a structure from the Materials Project or the Crystallography Open Database and relaxing it with the learned potential PET-OMat"}, "values": {"electronic_permittivity": null, "refractive_index": null, "principal_refractive_indices": null, "birefringence": null, "reflectance_below_the_gap": null, "electronic_polarisability_Å3_per_formula_unit": null, "electronic_permittivity_tensor": null, "born_charges_e": null}, "ground_state": {"method": "r²SCAN", "program": "dft", "energy_above_hull_meV_per_atom": 224, "magnetic_order": "ferromagnetic", "kind_of_order_is_decided_in_this_method": false}, "notes_on_the_results": {"notes": ["The numbers that follow are only as calculated, and are too unsure to count as results. The response to a field didn't converge with the k-points of our usual mesh, and a run on a finer one gave no result.", "Electronic permittivity ε∞, with the ions held: 9.80 along a, 9.12 along b and 6.89 along c, with a mean of 8.61. Well below the gap and above the vibrations, the mean gives a refractive index of 2.933, and the birefringence is 0.505.", "Born charges in e, as means over directions: Ag1 +1.61 (principal values +1.26, +1.47 and +2.11), Ag2 +1.22 (principal values +0.95, +1.24 and +1.47), Cr +2.56 (principal values +1.34, +3.11 and +3.23), Se1 −1.83 (principal values −3.37, −1.47 and −0.64), Se2 −1.67 (principal values −2.72, −1.51 and −0.79), F −1.89 (principal values −2.77, −1.45 and −1.45).", "The crystal has no gap in r²SCAN, and a separate run found one of 0.46 eV in HSE06.", "Where the gap without exact exchange is narrow or closed, as it is here, HSE06's electronic permittivity can be far off.", "The remaining notes are on the crystal's structure and ground state.", "The magnetic order is undecided, since the lowest states are too close to rank with confidence.", "The ground state's bands, in r²SCAN, touch or overlap only slightly, and that functional can close a real gap."]}, "run_times": {"this_property": ["HSE06 single point (12 atoms, 40 k-points, spin-polarised): 46 s on 16 vCPUs (AMD EPYC).", "HSE06 DFPT permittivity and Born charges with their ground state (12 atoms, 40 k-points, spin-polarised): 33 min on 32 vCPUs (Intel Xeon).", "PBEsol+U single point, 12 runs (12 atoms, spin-polarised): from 11 s (24 k-points, light settings) to 22 s (40 k-points) on 4 vCPUs (AMD EPYC), summing to 2.9 min.", "PBEsol+U single point (12 atoms, 378 k-points, spin-polarised): 15 s on 16 vCPUs (AMD EPYC).", "PBEsol+U search for the lowest filling of the orbitals, 2 runs (12 atoms, 12 k-points, spin-polarised, light settings): 9 to 11 s each on 4 vCPUs (AMD EPYC).", "PBEsol+U single point with band energies, 4 runs (12 atoms, 378 k-points, spin-polarised): from 16 s (bands at 8 k-points) to 31 s (bands at 202 k-points) on 16 vCPUs (AMD EPYC), summing to 87 s.", "HSE06 DFPT permittivity and Born charges with their ground state, unfinished (12 atoms, 192 k-points, spin-polarised): 10 h on 32 vCPUs (AMD EPYC).", "Together these used 339 vCPU-hours."]}}